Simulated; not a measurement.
{"formula": "NpOF3", "space_group": "C2/m", "property": "magnetic ground state among collinear orders", "method": {"name": "r²SCAN+rVV10", "program": "dft", "known_error": "On compounds of Ce, Yb and the actinides in our tests, it told rightly whether a magnet has a net moment or is an antiferromagnet in 29 of 41, and gave moments to 30 of 43 that have no magnetic order."}, "notes": ["The moments are spins alone, and a site's is that within a sphere whose radius is about 0.4 of its atom's shortest bond.", "A label such as F1 counts that element's sites, in the structure's order.", "The values with spin–orbit coupling rest on a further run, with no atom moved and the spins started along c. All the others leave it out. A small change in an actinide's spin doesn't show that the coupling matters little.", "A partly filled 5f shell has several states in r²SCAN, and a calculation can end in one that is up to 0.1 eV per atom above the lowest, with another gap and another ranking of the magnetic orders.", "The moments on neptunium are the spins alone, without the orbital moment, which opposes the spin and is usually as large or larger. The real moments on neptunium, and their order, may be quite different, or they may vanish.", "r²SCAN puts the filled 5f levels of neptunium too high and the empty ones too low, so the real gap may be much wider than r²SCAN's, as it was by 1.5 to 2 eV in our tests of three dioxides.", "With spin–orbit coupling a gap in r²SCAN+rVV10 is usually too narrow, so it needn't be nearer the real one than the gap without."], "caution": "Some of these results are doubtful; see the notes after them.", "values": {"magnetic_order": "ferromagnetic", "kind_of_order_is_decided_in_this_method": false, "net_moment_μB_per_formula_unit": 2.0, "magnetisation_T": 0.31, "site_moments_μB": {"Np": 1.62, "O": -0.14, "F1": -0.04}, "with_spin_orbit": {"sizes_of_spin_moments_μB": {"Np": 1.48}, "net_spin_moment_μB_per_formula_unit": 1.85}, "without_it_on_the_same_k_points": {"sizes_of_spin_moments_μB": {"Np": 1.62}, "net_spin_moment_μB_per_formula_unit": 2.0}, "list_of_orders": [{"order": "spins opposed in all of the Np–Np pairs at 3.58 Å, all at 3.77 Å and none at 4.16 Å", "energy_meV_per_magnetic_atom": -0.3}, {"order": "spins opposed in all of the Np–Np pairs at 3.58 Å, half at 3.77 Å and none at 4.16 Å", "energy_meV_per_magnetic_atom": -0.2}, {"order": "spins opposed in all of the Np–Np pairs at 3.58 Å, none at 3.77 Å and none at 4.16 Å", "energy_meV_per_magnetic_atom": -0.1}, {"order": "spins opposed in none of the Np–Np pairs at 3.58 Å, none at 3.77 Å and all at 4.16 Å", "energy_meV_per_magnetic_atom": -0.1}, {"order": "parallel spins", "energy_meV_per_magnetic_atom": 0}]}, "structure": {"cell": {"a": 8.67, "b": 7.241, "c": 6.33, "beta": 131.69}, "sites": [["Np", "4i", 0.2377, 0, 0.0719], ["O", "4i", 0.0413, 0, 0.231], ["F", "4i", 0.4488, 0, 0.64], ["F", "8j", 0.2322, 0.3, 0.1751]], "relaxed_in": "r²SCAN+rVV10", "starting_structure": "a calculated one from the Alexandria database"}, "ground_state": {"method": "r²SCAN+rVV10", "program": "dft", "energy_above_hull_meV_per_atom": 107}, "notes_on_the_results": {"notes": ["By their coarse meshes of k-points, the list's energies can be several meV off.", "The lowest orders that were compared lie within 1 meV per magnetic atom of each other, so in this method the crystal would order only below about 10 K, if at all, unless other pairs of spins couple more strongly.", "The crystal's strongest bonds, judged by their lengths, formed layers before its relaxation, and now form a three-dimensional network.", "The magnetic order is undecided, since the lowest states are too close to rank with confidence. One of them has opposed spins and no net moment, and the values are for another.", "No state is clearly lower than this one, of those found from 13 collinear starts. The list's distances and energies, per Np, are from rougher runs with fewer k-points, on the structure relaxed from parallel spins. With the full k-points, and relaxed only where that promised a gain, the best other state lies 0.2 meV per Np lower. That is so slight that parallel spins are shown by convention. The gap depends on the order: in r²SCAN+rVV10 and on the same k-points, another state, with opposed spins and no net moment, has a gap that is 0.32 eV wider. In the rougher runs, an opposed order at +1.0 meV per Np has a gap in r²SCAN+rVV10 that is 0.39 eV wider than parallel spins'. The list leaves out further states, from −0.1 up."]}}